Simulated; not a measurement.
{"subject": "Segregation of Ga to the coincidence interface of Mo(110) with Ru(0001)", "series": ["Guests at the coincidence interface of Mo(110) with Ru(0001), in which the guest changes", "Ga at the interfaces of Mo (bcc), in which the other material or the faces that meet changes"], "method": "Plane-wave PAW r²SCAN, at a cutoff of 450 eV, with no spin–orbit coupling, zero-point energy or entropy. The periodic cell has 154 sites and one guest for every 1.05 nm² of the interface, 9.5 Å from its images. Its size is fixed, and its second interface, whose atoms are held, is 13.3 Å away across the Mo. The learned potential PET-MAD proposed forms at the interface from 33 starts. r²SCAN relaxed 7 of those forms, mostly the likeliest to be lowest. The perfect crystal, in a cell of 128 sites, was searched likewise. The starts had the guest both on sites and in holes, and an atom that it replaces goes to the perfect crystal. A guest beside a vacancy wasn't tried, and a large one may lie lower there. Nor was it tried on the sites of the Ru or inside that, where it may lie lower. Relaxations ran to 0.015 eV/Å, looser than the program's default, on 4 k-points with a Gaussian smearing of 0.25 eV. Each energy is a single point on 24 k-points, at a smearing of 0.15 eV, with a search for lower electronic states, extrapolated to no smearing. In those the program solves a few k-points and interpolates to the rest, which isn't its default, and the search's trials take a coarser mesh. The other cells' meshes are about as dense. The other methods are such single points on r²SCAN's lowest structures, scaled to their own volume of Mo: PBEsol (360 eV, lengths × 0.9932) and RPBE (360 eV, lengths × 1.008). Neighbours are an element's atoms up to 1.25 times as far as its nearest. A segregation energy is a form's energy less that of the guest's lowest form in the perfect crystal, so a negative one means that the interface binds it. Whether the guest would dissolve or precipitate isn't tested.", "known_errors": "In our tests on 6 cases at interfaces, twice the area moved the lowest segregation energy by 0.04 eV on average (8% of the mean size, and at most 0.11 eV), and the change in the work of separation by 0.07 eV on average (8% of the mean size, and at most 0.18 eV). Harder searches on other potentials found a form over 0.05 eV lower, in the bulk or at the interface, in none of 20 random cases, and on the faces in 4 of 20. None of those tests had a compound wire or SiO2. ", "lab_check": "Too few measurements could be compared to pass or fail our segregation energies at interfaces. Against the only one, a loosely measured enthalpy at Al's interface with Al₂O₃, r²SCAN bound the guest too weakly, by 57% of the measured size.", "clean_interface": {"method": "r²SCAN", "surface_cells_of_wire_and_partner": [15, 16], "angle_between_their_shortest_lattice_vectors_deg": 24.7, "wire_strain_percent": 0, "partner_principal_strains_percent": [3.0, 0.9], "wire_thickness_A": 13.3, "partner_thickness_A": 8.6, "wire_atoms_in_a_full_layer": 15, "wire_atoms_added_at_the_interface": 0, "wires_outer_layers": [{"atoms": 15, "spacing_from_the_partners_first_layer_A": 2.27}], "pairs_across_the_interface": {"Mo-Ru": {"shortest_A": 2.43, "within_3.6_A": {"pairs_per_nm2": 51.3, "mean_A": 2.94}}}, "work_of_separation_J_m2": 4.95, "work_of_parting_one_layer_within_the_wire_J_m2": 5.99, "found_by": "learned potentials' searches over translations and the number of the wire's atoms, with the lowest forms relaxed in r²SCAN. The orientation and termination were chosen, and the interface was kept sharp."}, "in_the_perfect_crystal": [{"form": "in place of Mo", "r²SCAN": {"site_without_the_guest": {"neighbours": "14 Mo at a mean 2.91 Å", "Voronoi_volume_A3": 15.6}, "guest_to_neighbours_A": {"Mo": [2.76, 2.76, 2.76, 2.76, 2.76, 2.76, 2.76, 2.76, 3.11, 3.11, 3.11, 3.11, 3.11, 3.11]}, "guest_Voronoi_volume_A3": 15.9, "largest_move_of_the_host_A": 0.04, "guest_Bader_charge_e": -0.21}}], "at_the_interface": [{"form": "in place of Mo, 1.1 Å from the plane", "such_places_per_nm2": 1.9, "r²SCAN": {"site_without_the_guest": {"neighbours": "1 Ru at a mean 2.43 Å and 10 Mo at a mean 2.90 Å", "Voronoi_volume_A3": 15.9}, "guest_to_neighbours_A": {"Ru": [2.5], "Mo": [2.63, 2.66, 2.74, 2.75, 2.78, 2.79, 2.98, 3.0, 3.05, 3.14]}, "guest_Voronoi_volume_A3": 15.9, "largest_move_of_the_host_A": 0.12, "guest_Bader_charge_e": -0.16, "segregation_energy_eV": -0.46}}, {"form": "in place of Mo, 1.1 Å from the plane (the roomiest site)", "such_places_per_nm2": 0.95, "r²SCAN": {"site_without_the_guest": {"neighbours": "1 Ru at a mean 2.43 Å and 10 Mo at a mean 2.90 Å", "Voronoi_volume_A3": 15.9}, "guest_to_neighbours_A": {"Ru": [2.48], "Mo": [2.62, 2.67, 2.75, 2.75, 2.79, 2.79, 3.0, 3.0, 3.02, 3.19]}, "guest_Voronoi_volume_A3": 15.8, "largest_move_of_the_host_A": 0.12, "guest_Bader_charge_e": -0.15, "segregation_energy_eV": -0.38}}, {"form": "in place of Mo, 1.2 Å from the plane", "such_places_per_nm2": 0.95, "r²SCAN": {"site_without_the_guest": {"neighbours": "3 Ru at a mean 2.78 Å and 10 Mo at a mean 2.89 Å", "Voronoi_volume_A3": 15.6}, "guest_to_neighbours_A": {"Ru": [2.53, 2.89, 2.89], "Mo": [2.69, 2.78, 2.78, 2.79, 2.81, 2.81, 2.91, 3.09, 3.09, 3.24]}, "guest_Voronoi_volume_A3": 15.7, "largest_move_of_the_host_A": 0.05, "guest_Bader_charge_e": -0.04, "segregation_energy_eV": -0.31}}, {"form": "in place of Mo, 1.1 Å from the plane", "such_places_per_nm2": 1.9, "r²SCAN": {"site_without_the_guest": {"neighbours": "2 Ru at a mean 2.72 Å and 10 Mo at a mean 2.90 Å", "Voronoi_volume_A3": 15.7}, "guest_to_neighbours_A": {"Ru": [2.5, 3.03], "Mo": [2.67, 2.71, 2.73, 2.78, 2.78, 2.79, 3.01, 3.05, 3.12, 3.22]}, "guest_Voronoi_volume_A3": 15.9, "largest_move_of_the_host_A": 0.06, "guest_Bader_charge_e": -0.09, "segregation_energy_eV": -0.22}}, {"form": "in place of Mo, 1.1 Å from the plane (the tightest site)", "such_places_per_nm2": 1.9, "r²SCAN": {"site_without_the_guest": {"neighbours": "3 Ru at a mean 2.77 Å and 10 Mo at a mean 2.89 Å", "Voronoi_volume_A3": 15.3}, "guest_to_neighbours_A": {"Ru": [2.59, 2.77, 2.87], "Mo": [2.7, 2.71, 2.72, 2.73, 2.77, 2.78, 3.06, 3.17, 3.18, 3.21]}, "guest_Voronoi_volume_A3": 15.5, "largest_move_of_the_host_A": 0.07, "guest_Bader_charge_e": -0.07, "segregation_energy_eV": -0.22}}, {"form": "in place of Mo, 1.1 Å from the plane", "such_places_per_nm2": 1.9, "r²SCAN": {"site_without_the_guest": {"neighbours": "3 Ru at a mean 2.82 Å and 10 Mo at a mean 2.90 Å", "Voronoi_volume_A3": 15.6}, "guest_to_neighbours_A": {"Ru": [2.52, 2.93, 3.04], "Mo": [2.71, 2.72, 2.72, 2.74, 2.75, 2.8, 3.02, 3.14, 3.19, 3.2]}, "guest_Voronoi_volume_A3": 15.8, "largest_move_of_the_host_A": 0.06, "guest_Bader_charge_e": -0.07, "segregation_energy_eV": -0.21}}], "lowest_form": {"segregation_energy_eV": {"r²SCAN": -0.46, "PBEsol": -0.43, "RPBE": -0.43}, "agreement": "The methods agree on the sign. In r²SCAN, PBEsol and RPBE the interface binds the guest. They span 0.03 eV, or 7% of the largest."}, "cohesion": {"method": "The cell is parted between its two materials by 13 Å of vacuum, with a dipole correction, and relaxed. The change in the work of separation is the guest's energy on the faces less that in its lowest form at the interface (Rice and Wang's measure), so a positive one strengthens it and a negative one embrittles it. This is ideal brittle parting, with no plasticity, and it matters only as far as the guest gathers there. r²SCAN relaxed 3 of the potential's forms on the faces. The two materials stay joined at the cell's second interface.", "lab_check": "This sort missed its lab check, of the sign of a guest's effect on adhesion. With the guest in the lowest form that counted on either face, r²SCAN (in some cases r²SCAN+rVV10) had the right sign in 12 of 13 cases where it lowers a measured adhesion, and in 6 of 11 where it raises one (3 of 11 before we found values on oxides' faces unsound, and stopped counting them). With the guest kept on the wire's face those were 9 of 13 and 9 of 11. Most of the measurements are loose, and a bare face can be far more reactive than a real one.", "with_the_guest_on_the_face_of_the_wire": {"form": "in place of Mo, 0.2 Å beyond the outermost plane of the face of Mo", "r²SCAN": {"site_without_the_guest": {"neighbours": "10 Mo at a mean 2.87 Å"}, "guest_to_neighbours_A": {"Mo": [2.78, 2.78, 2.78, 2.78, 2.85, 2.85, 3.12, 3.13, 3.19, 3.19]}, "largest_move_of_the_host_A": 0.05, "guest_Bader_charge_e": -0.29, "change_in_work_function_eV": -0.02, "segregation_energy_eV": -1.24}, "change_in_work_of_separation_eV_per_guest": {"r²SCAN": -0.78, "PBEsol": -0.77, "RPBE": -0.78}, "at_this_coverage": {"r²SCAN": {"J_m2": -0.12, "percent_of_the_clean_work": -2.4}}, "agreement": "The methods agree on the sign. In r²SCAN, PBEsol and RPBE it lowers the work of separation of the interface. They span 0.01 eV, or 1% of the largest."}, "with_the_guest_on_the_face_of_the_other_material": {"form": "added, 1.9 Å beyond the outermost plane of the face of Ru", "r²SCAN": {"guest_to_neighbours_A": {"Ru": [2.48, 2.5, 2.5]}, "largest_move_of_the_host_A": 0.12, "guest_Bader_charge_e": 0.24, "change_in_work_function_eV": -0.12, "segregation_energy_eV": -0.74}, "change_in_work_of_separation_eV_per_guest": {"r²SCAN": -0.29, "PBEsol": -0.3, "RPBE": -0.37}, "at_this_coverage": {"r²SCAN": {"J_m2": -0.04, "percent_of_the_clean_work": -0.9}}, "agreement": "The methods agree on the sign. In r²SCAN, PBEsol and RPBE it lowers the work of this parting, which isn't the easiest. They span 0.08 eV, or 22% of the largest."}}, "structure": {"about": "The lowest form at the interface, relaxed in r²SCAN, in Å, from the guest outwards. The interface is normal to z.", "cell": [[-5.457, -7.718, 0.0], [11.824, -2.573, 0.0], [-0.055, -0.078, 21.991]], "atoms": "Ga 0.00 0.00 0.00; Ru 0.40 0.13 2.46; Mo -0.90 -1.29 -2.11; Mo 0.94 1.33 -2.11; Mo -2.74 0.02 0.17; Mo 1.00 -2.55 0.19; Mo -0.89 2.63 0.21; Mo 2.78 -0.01 0.18; Mo -1.77 1.28 -2.02; Mo 1.82 -1.25 -2.04; Mo -1.75 -2.50 0.18; Mo 1.83 2.55 0.15; Ru -2.17 -1.01 2.47; Ru -1.95 1.67 2.39; Ru 0.04 -2.67 2.47; Ru 0.59 2.87 2.46; Ru 2.55 -1.48 2.43; Ru 2.85 1.31 2.42; Mo 0.00 0.02 -4.30; Mo 0.02 -3.83 -2.06; Mo -3.62 -1.27 -2.05; Mo 0.01 3.88 -2.05; Mo 3.66 1.31 -2.05; Mo -3.59 2.55 0.18; Mo 3.65 -2.55 0.20; Ru -1.21 0.28 4.54; Ru 1.00 -1.34 4.54; Ru 1.28 1.44 4.53; Ru -4.37 0.63 2.43; Ru -2.45 -3.76 2.33; Mo 0.92 -2.56 -4.28; Mo -2.73 0.02 -4.28; Mo 2.74 0.02 -4.29; Mo -0.91 2.60 -4.28; Mo -2.70 -3.84 -2.07; Mo -4.53 1.31 -2.04; Mo 2.75 -3.84 -2.05; Mo -2.70 3.88 -2.04; Mo 4.58 -1.26 -2.04; Mo 4.50 2.61 0.17; Mo -4.48 -2.66 0.16; Ru -1.73 4.36 2.49; Mo -1.82 -2.56 -4.29; Mo 1.83 2.59 -4.29; Ru 2.43 -4.17 2.37; Ru -1.49 -2.48 4.60; Mo -5.45 -0.01 0.19; Mo 5.55 0.11 0.17; Ru -1.01 2.98 4.60; Ru 5.01 -0.50 2.46; Ru -4.72 -2.01 2.50; Ru 3.49 -0.20 4.56; Ru -3.71 -0.81 4.57; Ru -4.27 3.40 2.46; Ru -3.50 1.93 4.56; Ru 0.83 -4.06 4.54; Mo 3.64 -2.55 -4.26; Mo -3.62 2.59 -4.26; Ru 3.33 -2.90 4.58; Ru 5.45 2.32 2.46; Ru 3.80 2.55 4.55; Ru 0.39 0.15 6.64; Mo -0.92 -1.27 -6.51; Mo 0.90 1.30 -6.52; Mo -4.54 -2.55 -4.28; Mo 4.55 2.59 -4.28; Mo -6.34 -1.27 -2.04; Mo 6.38 1.31 -2.07; Mo 1.82 -1.26 -6.51; Mo -1.83 1.31 -6.51; Mo -5.45 0.02 -4.28; Mo 5.47 0.02 -4.27; Ru -3.97 -3.55 4.55; Ru -2.11 -1.02 6.65; Ru -1.92 1.69 6.63; Ru 0.12 -2.64 6.65; Ru 0.58 2.87 6.64; Ru 2.59 -1.49 6.64; Ru -3.29 4.65 4.55; Ru 2.91 1.26 6.61; Ru -6.90 -0.58 2.45; Mo -0.01 -3.84 -6.51; Mo 3.63 1.31 -6.51; Ru -5.99 0.73 4.56; Mo -3.65 -1.27 -6.51; Mo -0.01 3.88 -6.50; Ru 6.00 0.87 4.55; Mo -7.23 -2.49 0.20; Mo 7.27 2.56 0.14; Ru -4.41 0.65 6.61; Ru -2.39 -3.76 6.63; Ru -6.26 -2.00 4.58; Mo 2.73 -3.84 -6.50; Mo 4.55 -1.26 -6.51; Mo -4.55 1.31 -6.50; Mo -2.73 3.88 -6.50; Mo 2.72 3.88 -6.52; Ru -1.71 4.43 6.67; Ru 2.43 -4.18 6.61; Ru 5.10 -0.42 6.62; Ru -4.62 -2.10 6.65; Ru -4.21 3.35 6.64; Mo -0.02 0.02 -8.72; Mo -7.27 -2.55 -4.27; Ru -1.15 0.24 8.75; Mo 7.29 2.59 -4.27; Ru 5.39 2.36 6.64; Ru 0.93 -1.30 8.74; Ru 1.41 1.49 8.71; Mo 0.90 -2.55 -8.73; Mo 2.71 0.03 -8.74; Mo -0.93 2.59 -8.73; Mo -2.76 0.01 -8.74; Mo -6.37 -1.26 -6.50; Mo 6.36 1.31 -6.51; Mo -1.84 -2.56 -8.73; Mo 1.80 2.58 -8.74; Ru -1.48 -2.49 8.83; Ru -1.01 2.97 8.83; Ru 3.55 -0.23 8.75; Ru -3.68 -0.71 8.71; Ru -6.91 -0.56 6.65; Ru -3.50 1.98 8.80; Ru 0.88 -4.06 8.73; Mo 3.62 -2.55 -8.72; Mo -3.66 2.59 -8.74; Ru 3.39 -2.86 8.87; Ru 3.88 2.55 8.80; Mo -4.57 -2.56 -8.73; Mo 4.53 2.59 -8.74; Ru -4.00 -3.53 8.75; Mo 5.45 0.03 -8.74; Mo -5.47 0.02 -8.74; Ru -3.28 4.67 8.73; Ru 6.00 0.83 8.70; Ru -6.01 0.74 8.75; Ru -6.15 -2.09 8.74; Mo -0.92 -1.24 -10.94; Mo 0.80 1.25 -10.97; Mo 1.88 -1.26 -10.96; Mo -1.87 1.33 -10.98; Mo -0.06 -3.83 -10.95; Mo -0.02 3.91 -10.94; Mo 3.58 1.30 -10.98; Mo 7.26 2.60 -8.71; Mo -7.30 -2.55 -8.72; Mo -3.70 -1.36 -10.97; Mo 4.54 -1.23 -10.95; Mo 2.67 -3.87 -10.96; Mo -2.74 3.86 -10.95; Mo 2.72 3.87 -10.98; Mo -4.58 1.28 -10.98; Mo -6.43 -1.18 -10.96; Mo 6.40 1.40 -10.95"}, "run_times": ["relaxations with the learned potential PET-MAD, which propose the guest's sites, 3 runs (128 to 154 atoms): 101 to 177 s each on 16 vCPUs (AMD EPYC, Intel Xeon).", "r²SCAN relaxation, 13 runs (128 to 154 atoms): 177 to 779 s each on 8 vCPUs (AMD EPYC, Intel Xeon).", "r²SCAN single point, with a search for lower electronic states, in the DFT code, 9 runs (128 to 154 atoms): 340 to 2,501 s each on 16 vCPUs (AMD EPYC, Intel Xeon, Intel Xeon 6975P-C, Intel Xeon Platinum 8488C).", "PBEsol stresses of the perfect crystal, for its lattice, in the DFT code (1 atoms): 5 s on 16 vCPUs (AMD EPYC).", "PBEsol single point, with a search for lower electronic states, in the DFT code, 2 runs (128 to 154 atoms): 290 to 605 s each on 16 vCPUs (AMD EPYC, Intel Xeon).", "PBEsol single point, with a search for lower electronic states, in the DFT code (128 atoms): 25 s on one H200.", "RPBE stresses of the perfect crystal, for its lattice, in the DFT code (1 atoms): 4 s on 16 vCPUs (AMD EPYC).", "RPBE single point, with a search for lower electronic states, in the DFT code, 2 runs (128 to 154 atoms): 232 to 1,498 s each on 16 vCPUs (Intel Xeon, Intel Xeon 6975P-C).", "RPBE single point, with a search for lower electronic states, in the DFT code (128 atoms): 15 s on one H200.", "PBEsol single point, with a search for lower electronic states, in the DFT code, 4 runs (154 to 155 atoms): 26 to 44 s each on one H100.", "RPBE single point, with a search for lower electronic states, in the DFT code, 4 runs (154 to 155 atoms): 28 to 45 s each on one H100.", "r²SCAN relaxation (154 atoms): 15 s on one H200.", "r²SCAN relaxation, 2 runs (154 to 155 atoms): 408 to 456 s each on 16 vCPUs (Intel Xeon 6975P-C).", "r²SCAN relaxation, 2 runs (154 to 155 atoms): 16 to 21 s each on one H100.", "r²SCAN single point, with a search for lower electronic states, in the DFT code (154 atoms): 91 s on one H200.", "r²SCAN single point, with a search for lower electronic states, in the DFT code, 2 runs (154 to 155 atoms): 99 s each on one H100."]}